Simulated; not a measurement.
{"material": "amorphous Si₉₁Al₉ oxynitride with 73% N", "nominal_atomic_percent": {"Al": 3.7, "N": 42.99, "O": 15.9, "Si": 37.41}, "how_its_cells_were_made": "The learned potential PET-MAD-S 1.6 cooled 6 melts of about 101 atoms (starting temperature 3700 to 4200 K) at 81 to 92 K/ps, with its pressure corrected to DFT's, to 45% of their starting temperature, and then to 300 K in a few ps. VASP, in r²SCAN+rVV10 without spin, then relaxed each glass's atoms and volume at 0 K. Springs kept the hot anions from pairing. So fast a quench leaves more disorder than a real glass has, and the composition may really crystallise or unmix.", "cell": "Number 6 of 6. One cell's values scatter about the glass's.", "atoms_in_the_cell": {"Al": 3, "N": 43, "O": 16, "Si": 38}, "structure": {"method": "A learned potential's quench, last relaxed in r²SCAN+rVV10 by our DFT code.", "cubic_cell_side_angstrom": 10.249, "positions_angstrom": {"Al": [[8.0, 0.0, 5.38], [8.71, 9.34, 8.23], [2.78, 3.55, 7.74]], "N": [[7.86, 7.86, 1.98], [1.12, 7.56, 3.65], [6.99, 2.78, 6.85], [1.63, 4.57, 3.69], [3.09, 3.26, 1.55], [7.72, 1.69, 4.14], [8.65, 9.71, 10.05], [6.79, 1.25, 9.18], [9.1, 4.09, 5.8], [9.88, 5.92, 1.95], [8.53, 0.49, 7.03], [2.29, 6.2, 1.51], [0.37, 6.58, 5.75], [0.34, 1.88, 4.56], [6.61, 5.87, 8.53], [1.01, 9.52, 5.76], [3.93, 9.72, 5.37], [3.32, 6.97, 4.94], [4.46, 4.27, 7.48], [0.43, 3.5, 0.84], [8.99, 7.01, 9.86], [0.39, 8.57, 1.32], [1.58, 0.89, 0.66], [9.5, 5.41, 8.09], [6.37, 4.24, 4.96], [4.41, 5.4, 3.04], [2.5, 1.73, 5.55], [4.67, 8.56, 2.78], [8.04, 4.31, 0.03], [7.05, 5.11, 2.27], [2.15, 10.21, 3.25], [8.87, 8.77, 4.63], [3.04, 8.64, 0.05], [6.78, 0.12, 1.79], [1.3, 3.83, 6.71], [5.27, 4.05, 10.19], [5.96, 2.69, 1.83], [7.76, 6.81, 6.21], [0.07, 8.4, 8.02], [6.13, 6.88, 4.08], [4.16, 1.15, 10.17], [9.32, 2.72, 8.49], [4.15, 6.54, 9.43]], "O": [[9.84, 0.6, 2.52], [5.86, 8.2, 0.43], [5.17, 7.44, 6.8], [2.29, 3.0, 9.25], [7.21, 8.5, 8.1], [8.52, 1.94, 0.8], [4.46, 1.31, 7.53], [4.89, 9.39, 8.62], [2.04, 0.11, 8.36], [6.56, 9.27, 5.14], [8.58, 6.09, 4.08], [9.28, 3.44, 2.99], [4.82, 0.91, 3.35], [2.7, 8.13, 7.3], [4.86, 2.36, 5.39], [1.46, 6.4, 9.25]], "Si": [[4.5, 7.06, 3.64], [0.15, 8.22, 4.95], [6.29, 8.7, 1.9], [0.01, 6.87, 8.69], [2.69, 0.06, 9.89], [4.54, 2.68, 0.77], [5.2, 0.73, 8.87], [9.23, 3.11, 10.17], [6.67, 7.19, 7.41], [7.36, 7.86, 4.86], [4.02, 1.1, 5.97], [1.43, 9.16, 7.4], [3.84, 8.11, 6.16], [1.42, 3.06, 5.19], [8.28, 6.28, 2.49], [0.17, 4.37, 2.32], [3.86, 9.85, 3.59], [7.89, 1.78, 7.89], [9.04, 5.84, 5.66], [7.69, 3.21, 5.34], [6.3, 1.37, 2.85], [6.66, 4.06, 1.01], [1.7, 6.3, 4.65], [7.64, 0.64, 0.35], [9.92, 3.92, 7.36], [6.04, 5.22, 3.65], [5.09, 5.16, 8.89], [2.99, 4.8, 2.36], [8.16, 5.64, 9.23], [0.88, 7.12, 2.08], [1.83, 2.62, 0.51], [1.49, 0.56, 4.77], [8.99, 8.34, 0.69], [5.52, 3.52, 6.34], [9.35, 1.86, 3.41], [4.61, 8.2, 9.69], [2.65, 6.91, 10.2], [0.96, 10.14, 1.92]]}}, "density": {"method": "The volume that VASP's r²SCAN+rVV10 gave after the learned potential's quench.", "known_error": "It was 4% from the measured density (root mean square) in 45 oxide glasses and dense films.", "g_per_cm3": 3.09}, "thermal_conductivity": {"method": "Calculated by the harmonic theory of Allen and Feldman, in r²SCAN+rVV10 without spin, by our plane-wave PAW DFT code. That relaxed the cell's atoms again at its volume, to 0.003 eV/Å, and found its force constants by perturbation theory, at 500 eV and Γ. They were interpolated to 4×4×4 wavevectors, with the long-ranged forces of the Born charges. A mode's diffusivity sums its couplings to the others by the heat flux, and we gave that sum's delta function a Gaussian's standard deviation of 1.8 meV, which is four spacings of the lower half of the modes. The modes have Bose–Einstein statistics, and the structure is frozen at every temperature. Anharmonicity, the long free paths of sound waves, any electrons' heat and a film's interfaces are left out.", "known_error": "It usually reads low, and it failed its check on films. For about 55 bulk oxide glasses at room temperature, it gave a median 0.8 of the measured value, and 0.65 to 1.1 for eight in ten. About a quarter of those were measured as diffusivities, which we multiplied by our own heat capacities. For 19 oxide and nitride films the median was 0.8 too, but that range was 0.5 to 1.6, and it predicted the changes between one laboratory's films no better than assuming none. In–Zn and In–Ga–Zn oxides read 0.45 to 0.75, and no oxide of Hf or Zr could be checked. Other temperatures are nearly unchecked, and the cold values can be much lower still, as Si₃N₄'s was at 100 K.", "cautions": ["Some of these results are doubtful; see the notes after them."], "at_300_k_w_per_m_k": 1.45, "along_x_y_and_z_at_300_k_w_per_m_k": [1.61, 1.41, 1.33], "by_temperature_w_per_m_k": {"100 K": 0.511, "150 K": 0.843, "200 K": 1.1, "250 K": 1.3, "300 K": 1.45, "400 K": 1.65, "500 K": 1.77, "600 K": 1.85}, "notes_on_the_results": {"cautions": ["In this cell, halving or doubling the Gaussian changes the value at 100 K by 17%."]}}, "dielectric_response": {"method": "Perturbation theory in r²SCAN+rVV10 by our DFT code, on a shifted 2×2×2 mesh, with the ions' part from the harmonic modes at Γ. One soft mode can dominate that part in a cell.", "known_error": "These weren't themselves checked against measurements. In 356 oxide cells both constants were a median 2% above those of a method in VASP, whose static constant erred by about 25% against measured oxides. That one was 1.6 to 1.8 times too high for five of nine films with much La or Zr, and only 0.4 to 0.6 of the four highest measured constants, those of Nb₂O₅, SrTa₂O₆, LaLuO₃ and a bismuth borate.", "electronic_dielectric_constant": 3.83, "static_dielectric_constant": 8.51, "mean_born_charges_e": {"Al": 2.77, "N": -2.4, "O": -2.02, "Si": 3.35}}, "run_times": ["r²SCAN+rVV10 relaxation, perturbation theory with a field and Allen–Feldman sums in our DFT code (100 atoms): 223 s on 16 vCPUs (AMD EPYC)."]}